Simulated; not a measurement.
{"formula": "TlCuMnCl5", "space_group": "C2/c", "property": "Bader charges", "method": {"name": "r²SCAN+U+rVV10 (U = 1.7 eV on Mn), with Bader's analysis of the density", "program": "our DFT code", "known_error": "In our tests on over 100 crystals, our DFT code's and VASP's mean charges of an element differed by 0.01 e in the median, and by about 0.3 e at most, in perchlorates, where our DFT code's match a calculation with all the electrons."}, "notes": ["Sites are numbered by element in the order of the structure's list, and are given only where an element's atoms differ by 0.05 e or more.", "A Bader charge is not an oxidation state: in a salt it's usually smaller, and in an alloy it also counts how the atoms share the space.", "Our own script averages the atoms' charges, and gives any maximum of the density on a bond between two like atoms of a non-metal or metalloid to those atoms.", "The values leave out spin–orbit coupling.", "The remaining notes are on the crystal's structure and ground state.", "r²SCAN binds monovalent Cu in halides too weakly against divalent Cu and the metal, by 0.3 to 0.5 eV for each Cu atom in our tests against measurement. So it makes the real CuCl, CuBr and CuI unstable, and halides with less Cu too stable.", "r²SCAN+U+rVV10 can choose the wrong magnetic order, or give one to a crystal that really has none."], "caution": "The crystal's structure or ground state is in some doubt; see the notes after the results.", "values": {"mean_charges_e": {"Tl": 0.78, "Cu": 0.97, "Mn": 1.49, "Cl": -0.65}, "charges_of_unlike_sites_e": {"Cl1": -0.7, "Cl2": -0.64, "Cl3": -0.63}, "mean_basin_volumes_Å3": {"Tl": 30.0, "Cu": 13.7, "Mn": 11.1, "Cl": 28.9}}, "structure": {"cell": {"a": 7.861, "b": 11.847, "c": 9.138, "beta": 110.49}, "sites": [["Tl", "4e", 0, 0.3344, 0.25], ["Cu", "4e", 0, 0.6758, 0.25], ["Mn", "4a", 0, 0, 0], ["Cl", "4e", 0, 0.0696, 0.25], ["Cl", "8f", 0.0793, 0.2042, 0.5932], ["Cl", "8f", 0.1697, 0.4425, 0.9383]], "relaxed_in": "r²SCAN+U+rVV10 (U = 1.7 eV on Mn)", "starting_structure": "a calculated one from the Alexandria database"}, "ground_state": {"method": "r²SCAN+U+rVV10", "program": "our DFT code", "energy_above_hull_meV_per_atom": 63, "magnetic_order": "ferrimagnetic"}, "notes_on_the_results": {"notes": ["The remaining notes are on the crystal's structure and ground state.", "The crystal has moments on Cu, which has no U, and in our tests on such compounds so narrow a gap in r²SCAN+U+rVV10 was typically a seventh of HSE06's."]}, "run_times": {"this_property": ["Our DFT code, r²SCAN+U+rVV10 single point with Bader charges (16 atoms, 96 k-points, spin-polarised): 59 s on 16 vCPUs (Intel Xeon)."]}}